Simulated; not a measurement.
{"formula": "Ca3Cu4Zn2", "space_group": "C2/m", "property": "orbital make-up of the electronic states", "method": {"name": "r²SCAN, with Löwdin's projections of the states", "program": "our DFT code", "known_error": "In our tests on 61 crystals, our DFT code and VASP agreed within 0.05 eV on a centre and 1 point on a share nine times in ten, but another choice of orbitals often changes a share by 10 to 60% of itself, and typically moves a centre by 0.1 eV, or by 0.3 for an early metal's d and 0.7 for a metal's p."}, "notes": ["Our DFT code projects the states on free atoms' orbitals, made orthogonal by Löwdin's method, and our own script averages over energy, so counts and shares are approximate.", "A shell's centre is the mean energy of the middle 80% of its filled states, over all its element's atoms, and its marks are the means around their 10% and 90% points. Its count includes its share of the bonds, so a formally empty shell has one too.", "In our tests against measurement (in arXiv:1505.05245 and arXiv:2007.11150), r²SCAN put the d states of Zn and Cd 1.6 to 3.2 eV too high.", "Energies are from the Fermi level, and states are counted down to −12 eV, or −17 for Zn 3d. A shell may have gaps between its marks, so its centre is a mean and needn't be a level. Weight in a distant band can pull a mark far out, and the centre too.", "Densities of states are of both spins, and are converged to about 5%, except beside narrow peaks and in dips. Those at the Fermi level are averaged over about 0.1 eV, so beside a steep edge they take in its tail.", "The empty d shell of Ca is projected on for the shares, and not for the counts.", "The d shell of Ca is wide enough to take in part of the neighbours' states, so its weight at the Fermi level can be too high."], "caution": "Some of these results are doubtful; see the notes after them.", "structure": {"cell": {"a": 10.313, "b": 4.248, "c": 8.266, "beta": 102.03}, "sites": [["Ca", "2a", 0, 0, 0], ["Ca", "4i", 0.3777, 0, 0.6197], ["Cu", "4i", 0.087, 0, 0.6368], ["Cu", "4i", 0.2561, 0, 0.917], ["Zn", "4i", 0.3165, 0, 0.2237]], "relaxed_in": "r²SCAN", "starting_structure": "a calculated one from the Open Quantum Materials Database"}, "values": {"filled_shells": {"Cu 3d": {"electrons_per_atom": 9.8, "centre_eV": -3.14, "lower_mark_eV": -3.8, "upper_mark_eV": -2.5}, "Zn 3d": {"electrons_per_atom": 10.0, "centre_eV": -7.36, "lower_mark_eV": -7.5, "upper_mark_eV": -7.2}}, "states_at_the_fermi_level_per_eV_per_atom": 0.5, "mean_states_per_eV_per_atom_in_ranges_from_the_fermi_level": {"−1.5 to 0 eV": 0.39, "−0.3 to 0 eV": 0.46, "0 to 0.3 eV": 0.53, "0 to 1.5 eV": 0.56}, "shares_at_the_fermi_level_percent": {"Ca 3d": 35, "Cu 3d": 7, "the rest": 58}, "states_at_the_fermi_level_per_eV_per_atom_of_its_element": {"Ca 3d": 0.52, "Cu 3d": 0.074, "Zn 3d": 0.008}}, "ground_state": {"method": "r²SCAN", "program": "our DFT code", "energy_above_hull_meV_per_atom": 0, "magnetic_order": "none"}, "notes_on_the_results": {"notes": ["Within 1.5 eV of the Fermi level the density of states, per eV and atom and averaged over about 0.1 eV, is highest (0.69) at +1.30 eV. Within 1.5 eV of the Fermi level it is lowest (0.30) at −1.40 eV.", "The rest of the states lies in shells that aren't named, such as most elements' outer s, or in no orbital, as between the atoms. At the Fermi level it is so large that the named shells are a poor description. Most metals' empty p shells aren't projected on, so their neighbours' counts and shares take in part of that weight."]}, "run_times": {"this_property": ["Our DFT code, r²SCAN single point with density of states, 2 runs (9 atoms, 405 k-points, 2,312-point k-mesh for the density of states): 49 s each on 16 vCPUs (AMD EPYC).", "Of these, the runs added for the analysis of the shells (methods run: r²SCAN) used 13 vCPU-minutes.", "Of these, the runs added for the analysis of the Fermi level (methods run: r²SCAN) used 13 vCPU-minutes.", "A calculation may also rest on runs that weren't added for it."]}}